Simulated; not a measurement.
{"formula": "CaPuO2I", "space_group": "P2_1/m", "property": "band gap", "method": {"name": "HSE06, without phonons or spin–orbit coupling", "program": "dft", "known_error": "We have no test on such magnets, and in our tests on four magnetic dioxides of actinides HSE06 missed the measured gap by 0.3 eV on average."}, "notes": ["Whether the gap is direct is judged in the zone of the magnetic cell, which is twice as large as the crystal's primitive cell and folds its bands.", "Spin–orbit coupling, which is left out, splits a partly filled f shell, and may change this gap markedly.", "The remaining notes are on the crystal's structure and ground state.", "A partly filled 5f shell has several states in r²SCAN, and a calculation can end in one that is up to 0.1 eV per atom above the lowest, with another gap and another ranking of the magnetic orders.", "r²SCAN puts the filled 5f levels of plutonium too high and the empty ones too low, so the real gap may be much wider than r²SCAN's, as it was by 1.5 to 2 eV in our tests of three dioxides.", "r²SCAN can choose the wrong magnetic order, or give one to a crystal that really has none."], "caution": "The crystal's structure or ground state is in some doubt; see the notes after the results.", "values": {"band_gap_eV": 3.0, "gap_type": "direct", "least_direct_gap_eV": 3.0, "band_gap_with_spin_orbit_eV": null}, "structure": {"cell": {"a": 7.09, "b": 4.236, "c": 7.947, "beta": 104.56}, "sites": [["Ca", "2e", 0.1332, 0.25, 0.4075], ["Pu", "2e", 0.1568, 0.25, 0.9059], ["O", "2e", 0.972, 0.25, 0.1085], ["O", "2e", 0.9917, 0.25, 0.6359], ["I", "2e", 0.5332, 0.25, 0.2631]], "relaxed_in": "r²SCAN", "starting_structure": "a calculated one from the Open Quantum Materials Database"}, "ground_state": {"method": "r²SCAN", "program": "dft", "energy_above_hull_meV_per_atom": 6, "band_gap_eV": 0.68, "band_gap_with_spin_orbit_eV": 0.49, "magnetic_order": "antiferromagnetic"}, "notes_on_the_results": {"notes": ["HSE06 with spin–orbit coupling isn't set up here for magnets. The change that the coupling makes in r²SCAN would leave a gap of 2.82 eV, but what it does to this partly filled shell there needn't hold in HSE06.", "The remaining notes are on the crystal's structure and ground state.", "The ground state's moments on plutonium are the spins alone, without the orbital moments that spin–orbit coupling brings. The real moments on plutonium, and their order, may be quite different, or they may vanish."]}, "run_times": {"this_property": ["HSE06 single point with band energies, 2 runs (20 atoms, 18 k-points, bands at 7 k-points, spin-polarised): 14 to 19 min each on 16 vCPUs (AMD EPYC).", "PBEsol+U single point, 2 runs (20 atoms, 6 k-points, spin-polarised): 18 to 33 s each on 4 vCPUs (AMD EPYC).", "PBEsol+U search for the lowest filling of the orbitals (20 atoms, 6 k-points, spin-polarised, light settings): 2.4 min on 4 vCPUs (AMD EPYC).", "Together these used 9.0 vCPU-hours."]}}